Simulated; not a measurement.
{"formula": "InTe5", "space_group": "Cm", "property": "surface energy and work function", "of": {"face": "(1 0 -1)", "terminations": ["Te, with 2 Te at 0.21 Å beneath it as cut", "Te, with InTe at 0.27 Å beneath it as cut"]}, "method": {"name": "r²SCAN+rVV10 on a slab", "program": "dft"}, "notes": ["The cut breaks 5.1 Te–Te (2.98 to 3.38 Å) and 3.4 In–Te (2.98 to 3.13 Å) bonds per nm², for the two new faces together.", "The slab's two sides differ, so its energy and stress are their means, and any pair of numbers is in the order of the terminations.", "The slab is bare and stoichiometric. A learned potential (PET-OMat) chose its cut and starting positions, from which r²SCAN+rVV10 relaxed it, with its middle held.", "The values leave out spin–orbit coupling."], "caution": "Some of these results are doubtful; see the notes after them.", "values": {"mean_surface_energy_J_per_m2": null, "work_function_eV": null}, "structure": {"cell": {"a": 7.646, "b": 4.275, "c": 11.483, "beta": 91.01}, "sites": [["In", "2a", 0, 0, 0], ["Te", "2a", 0.0676, 0, 0.4991], ["Te", "2a", 0.3209, 0, 0.8567], ["Te", "2a", 0.3675, 0, 0.3366], ["Te", "2a", 0.6576, 0, 0.1462], ["Te", "2a", 0.7026, 0, 0.6614]], "relaxed_in": "r²SCAN+rVV10", "starting_structure": "a calculated one from the Alexandria database", "slab": {"atoms": 30, "thickness_A": 16.0, "surface_cell": {"a": 4.28, "b": 13.68, "gamma": 90.0}}}, "ground_state": {"method": "r²SCAN+rVV10", "program": "dft", "energy_above_hull_meV_per_atom": 97, "magnetic_order": "none"}, "notes_on_the_results": {"notes": ["More than 3.5 Å below the face, neighbouring atoms move 0.5 Å against each other as the slab relaxes, so it may no longer be a piece of this crystal. So its figures are unreliable, and none is given as a value.", "The remaining notes are on the crystal's structure and ground state.", "The crystal's relaxation moved far from the starting structure."], "on_the_method": {"known_error": "None applies, since it gives no value."}}, "run_times": {"this_property": ["The learned potential PET-OMat, first guess at the structure, which DFT may not use (6 atoms): 11 s on 4 vCPUs (AMD EPYC).", "The learned potential PET-OMat, screening and relaxations of candidate slabs, 3 runs (at most 112 atoms): from 29 s (1 face) to 4.9 min (15 faces) on 16 vCPUs (AMD EPYC), summing to 7.4 min.", "r²SCAN+rVV10 relaxation in a fixed cell, 5 runs (cell with vacuum): from 90 s (12 atoms, 45 k-points, 11 steps) to 9.9 min (60 atoms, 18 k-points, 13 steps) on 16 vCPUs, summing to 21 min.", "r²SCAN+rVV10 relaxation in a fixed cell (6 atoms, 81 k-points, cell with vacuum, 6 steps): 69 s on 4 vCPUs (AMD EPYC 7R32).", "r²SCAN+rVV10 single point, 7 runs: from 36 s (6 atoms, 1,105 k-points) to 3.8 min (60 atoms, 26 k-points, cell with vacuum) on 16 vCPUs, summing to 10 min.", "r²SCAN+rVV10 single point, 4 runs: from 36 s (6 atoms, 169 k-points, cell with vacuum) to 3.3 min (12 atoms, 546 k-points) on 4 vCPUs, summing to 6.4 min.", "Together these used 11 vCPU-hours.", "These runs were for 6 cuts of its faces together."]}}